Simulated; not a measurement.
{"formula": "Ca7Mg6Si14", "space_group": "P6/mmm", "property": "optical response and colour of a metal", "method": {"name": "r²SCAN", "program": "dft", "known_error": "In our tests on 21 metals, its reflectance near 633 nm missed the measured one by 4 percentage points in the median, but by 19 to 28 in copper, TiN and AuAl₂, and in an earlier test by 38 in VN."}, "notes": ["The spectrum is that of independent particles, without local fields or spin–orbit coupling. The free electrons' damping isn't calculated, but taken as 0.1 eV. The transitions between bands are smeared by 0.1 eV, and their lifetimes, which would smooth peaks and dips, are left out.", "A reflectance is a flat surface's at normal incidence, and the colour is that of its mirror reflection in daylight. They and ε are means over polarisations. The film is free-standing and has that mean ε, and the sunlight is AM1.5G. The sphere is far smaller than the wavelength, and a value for a range is a mean over photon energy.", "The lowest plasmon is taken as the first energy at which ε₁ rises through zero with an ε₂ under 2, or under 5 if that zero is sharp. The strongest peak of energy loss can lie far higher. Over 8 eV ε₁ often grazes zero, so the plasmon can be many eV wide, and another zero could have counted. Its energy hasn't been tested against measurement."], "structure": {"cell": {"a": 12.909, "c": 4.205}, "sites": [["Ca", "1a", 0, 0, 0], ["Ca", "6l", 0.186, 0.372, 0], ["Mg", "6m", 0.4142, 0.8284, 0.5], ["Si", "2c", "1/3", "2/3", 0], ["Si", "6k", 0.1803, 0, 0.5], ["Si", "6k", 0.3557, 0, 0.5]], "relaxed_in": "r²SCAN", "starting_structure": "a calculated one from the Materials Project"}, "values": {"unscreened_plasma_energy_of_free_electrons_eV": 2.53, "least_unscreened_plasma_energy_over_polarisations_eV": 1.25, "polarisation_of_plasmon_and_onset": "along c", "lowest_plasmon_eV": 14.35, "interband_onset_eV": null, "reflectance_percent": {"450 nm": 51, "550 nm": 43, "633 nm": 43, "650 nm": 43}, "permittivity_at_633_nm": {"ε1": 11, "ε2": 14}, "interband_ε2": {"0.5 eV": 4.6, "0.75 eV": 7.6, "1 eV": 10, "1.25 eV": 8.3, "1.5 eV": 12, "2 eV": 13, "3 eV": 17, "5 eV": 6.8}, "colour_CIELAB": {"L*": 72, "a*": 1, "b*": -7, "C*": 7}, "sunlight_absorbed_by_an_opaque_piece_percent": 55, "daylight_through_a_10_nm_film_percent": 27, "width_of_hyperbolic_range_eV": 0.66, "absorption_of_a_small_sphere_in_water_um2_per_um3": {"400 to 700 nm": 11, "700 to 1350 nm": 6.0}, "mean_interband_ε2_from_800_to_2500_nm": 8.8}, "ground_state": {"method": "r²SCAN", "program": "dft", "energy_above_hull_meV_per_atom": 51, "magnetic_order": "none"}, "notes_on_the_results": {"notes": ["The free electrons' plasma energy is 2.53 eV (1.2 across c and 4.0 along c). The plasmon is given for light polarised along c, where the crystal conducts best. That polarisation's ε₁ first rises through zero at 1.05 eV, but with an ε₂ of 4.5 that is too damped to count as a plasmon. With such a loss a zero counts only if its width is under a fifth of its energy, and this one's width is 0.25 eV, which depends on the assumed damping. The lowest zero that is sharp, or has little loss, is the plasmon at 14.35 eV.", "Up to 8 eV, the mean ε₂ of the transitions between bands has a local peak of 21 at 2.7 eV. For light polarised along c, the ε₂ of the transitions between bands is already over 1 at 0.3 eV, the lowest energy that is looked at, so no onset is given. A clear window, in which it stays under 1 just above the plasmon, is looked for only where the plasmon lies under 5 eV.", "At 633 nm, depending on the polarisation, it reflects 45% across c and 39% along c, a contrast of 7 points by the unrounded values.", "Between 0.5 and 5 eV, a small sphere of it in water absorbs with its most prominent peak at 0.98 eV, where its cross-section for each volume is 11 μm² per μm³ and ε is −3.4 + 3.7i for the polarisation that absorbs most. By 5 eV that cross-section has risen further, to 79. The sphere's plasmon needs ε₁ near −3.5 and a small ε₂.", "From 0.31 eV to 0.97 eV the crystal is hyperbolic: ε₁ is negative for one polarisation and positive for another, and in both larger in size than ε₂. The loss matters least at 0.63 eV, where ε is 23 + 6.2i across c and −30 + 9.0i along c. Its lower end is set by the positive ε₁, and just beyond it ε is 9.0 + 9.7i across c. Its upper end is set by the negative ε₁, and just beyond it ε is −3.4 + 3.7i along c."]}, "run_times": {"this_property": ["r²SCAN single point with independent-particle optics (27 atoms, 160 k-points, 300 bands, k·p interpolation between the k-points): 71 s on 16 vCPUs (Intel Xeon)."]}}